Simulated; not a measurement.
{"film": "amorphous In–Ga–Zn oxide (In:Ga:Zn = 2:3:1)", "defect": "one added H", "method": "Plane-wave PAW DFT in VASP 6.6.1, with the potentials In_d, Ga_d_GW, Zn, O and H, at 450 eV, in a periodic amorphous cell of about 72 metal atoms, made self-consistent at the one k-point (¼, ¼, ¼). Each run begins with a rough one in PBEsol, which in a charged cell gives a BRMIX warning, as it starts from neutral atoms. Every run is a single point at a structure that r²SCAN relaxed in our DFT code, in a cell that a learned potential had quenched. A defect's structure is a minimum from a search about one site. It needn't be the lowest there, nor its charge the stable one. The cell has one defect for about 100 O, and a uniform background cancels any charge. Its O are matched to the perfect film's by the least movement, which also names any vacant site, and a distance from the defect is from the nearest of that site and its H. r²SCAN and LAK are meta-GGAs, and HSE06 is a screened hybrid. A shift is a core electron's binding energy, as XPS sees it, less its element's mean in the perfect cell. An initial-state shift has no hole, and is that of the depth of r²SCAN's 1s level, for the metals too. A shift with the hole comes from the cost in total energy of taking an electron from one atom's O 1s, In 3d, Ga 2p or Zn 2p shell and out of the cell, while the valence electrons relax, without spin, and the atoms and the other core electrons are held. That cost less the 1s level's depth is set against its mean over eight O, or two atoms of that metal, drawn at random from the perfect cell, and the difference is added to the initial-state shift. A defect's cell is aligned with the perfect one on the levels of the half of the atoms that lie furthest from the defect. The atoms described are any hydroxyl's O, the nearest metal to any H on metal and, where electrons are trapped, the nearby metal or pair of metals whose spheres gain most s electrons in r²SCAN. Beside an H, those must also match the metals that hold the electrons in our DFT code. If that leaves no O or no metal, the most changed one is added, which is that within 4 Å whose 1s level the defect moves most, up or down. In, Ga and Zn count as bonded to O within 2.65, 2.35 and 2.5 Å, and to H within 2.45, 2.2 and 2.25, and H to O within 1.3.", "film's_making": "The film is modelled by 8 cubic, periodic and stoichiometric cells of 174 atoms, with no surface and no hydrogen of their own. A learned potential cooled each from a melt, at 10 K/ps from 1,900 to 700 K, at no pressure. r²SCAN relaxed the cells to zero pressure, though a cube keeps a shear stress of about 1 GPa, and aged them: it put a vacancy (neutral, and +2) or a proton at each O, or a hydride beside each metal atom, relaxed, undid that and relaxed again, and kept any form that was over 0.04 eV lower with no O–O or metal–metal bond. A wider search can still find lower ones. A sputtered or ALD film isn't made so, and its structure may differ.", "known_errors": "An initial-state shift can have the wrong sign beside a defect: in our first 450 or so defects, r²SCAN's hole added 0.4 to 1.0 eV at a hydroxyl, and took 0.3 to 1.0 eV from a metal with trapped electrons, 0.2 ± 0.1 from a hydride's metal and 0.1 ± 0.2 from an O beside a vacancy. Beside a charged defect that was alone, with no free carriers, the shifts would be roughly 0.2 eV higher for each positive charge and lower for each negative one, which can be 100% of them, and that isn't added. The few drawn atoms leave the zero of the shifts with a hole unsure by about 0.04 eV, or 8% of a shift of 0.5 eV. In five defects' cells, a cutoff of 600 eV or four k-points moved r²SCAN's shifts by at most 0.01 eV, or 2% of their mean size. Between gases, such shifts were within about 5% of those of PySCF with all electrons, though each metal had only two or three gases. No larger cell was tried, and no second code has repeated a film.", "lab_check": "Against hydroxyls' measured O 1s shifts in eight crystalline hydroxides and oxyhydroxides, r²SCAN's were 14% (0.16 eV) off on average, mostly too small, which passes our bar of 25%. LAK's and HSE06's were 12% off. In amorphous InGaZnO₄, ZnGa₂O₄ and ZnAl₂O₄, seven separations of O 1s from a metal's line, less the same in that metal's own oxide, were 92% (0.23 eV) off in r²SCAN, which misses that bar, though the sources themselves scatter by 0.1 to 0.3 eV. The shifts of metal–metal bonds in GaSe and InSe had the right sign and were 33% too small, but are too few for a test. No shift at a vacancy or a hydride was checked.", "series": "XPS shifts: added H atoms in amorphous In–Ga–Zn oxide (In:Ga:Zn = 2:3:1)", "cell": {"name": "cell 2, site 132", "atoms_with_no_defect": "In24 Ga36 Zn12 O102", "side_Å": 12.98, "film's_density_g/cm³": 5.81}, "charge": "−1", "hydrogen_is": "a hydroxyl", "atoms_within_4_Å_of_the_defect_or_described_below,_by_their_numbers_in_this_cell,_xyz_in_Å": "H 174: 0.00 0.00 0.00; O 101: -0.04 0.78 -0.60; O 81: 0.16 -0.98 1.46; Ga 56: -0.76 0.08 -2.25; O 97: 2.50 -0.42 0.26; O 132: -2.06 -0.97 -1.19; In 3: -0.52 2.44 0.72; Ga 34: 1.90 0.35 1.80; O 134: 0.49 1.43 2.38; O 168: -2.24 1.15 1.39; In 2: -1.14 0.02 2.80; Zn 64: -3.12 -0.21 0.24; Ga 51: 0.47 -2.73 1.82; In 4: 1.34 -1.46 -2.89; Zn 71: -2.07 -2.89 -0.11; O 144: 1.50 -2.94 -1.39; O 74: -0.31 1.81 -3.10; O 150: 2.59 0.34 -2.58; Ga 43: 3.57 0.34 -1.02; O 170: -1.47 3.43 -0.83", "about_this_form": ["A wider search in r²SCAN has since found a lower form at this site and charge.", "Its H is bonded as at charge +1, and metals nearby trap the two further electrons. Except in Ga-rich films with no In, such forms nearly always lie over their site's form at +1 in HSE06, even with the Fermi level at the conduction edge."], "atoms": [{"line": "O 1s of atom 101", "is": "a hydroxyl's O", "neighbours_(and_how_many_O_each_metal_has)": "Ga at 1.93 Å (4 O), In at 2.17 Å (6 O); H at 0.986 Å", "from_the_defect_Å": 0.99, "in_the_perfect_film": "Ga at 1.79 Å (4 O), In at 2.06 Å (6 O)", "moved_from_there_Å": 0.23, "initial-state_shift_in_r²SCAN_eV": 0.1, "of_which_the_change_from_the_perfect_film_eV": 1.2, "shift_with_the_hole_eV": {"r²SCAN": 0.63, "LAK": 0.73, "HSE06": 0.61}}, {"line": "In 3d of atom 4", "is": "a metal with a share of the trapped electrons", "neighbours": "O at 2.11, 2.16 and 2.21 Å; nearest metal Ga at 2.68 Å", "from_the_defect_Å": 3.5, "in_the_perfect_film": "O at 2.05, 2.05, 2.07 and 2.07 Å; nearest metal Ga at 3.17 Å", "moved_from_there_Å": 0.5, "s_electrons_gained_in_r²SCAN": 0.2, "initial-state_shift_in_r²SCAN_eV": 0.16, "of_which_the_change_from_the_perfect_film_eV": -0.26, "shift_with_the_hole_eV": {"r²SCAN": -0.38, "LAK": -0.38, "HSE06": -0.38}}], "other_atoms_within_4_Å": {"columns": "the atom (and its neighbours), its distance from the defect in Å, its initial-state shift in r²SCAN, and the change in that from the perfect film, in eV", "rows": ["O 81 (InGa2) 1.77 -0.36 -0.45", "Ga 56 (4 O) 2.38 0.12 0.26", "O 97 (InGa2) 2.55 -0.27 -0.30", "O 132 (InGaZn2, was InGaZn) 2.57 -0.29 -0.44", "In 3 (6 O) 2.60 -0.45 0.23", "Ga 34 (5 O, was 4 O) 2.64 -0.09 0.05", "O 134 (In2Ga2) 2.82 0.04 -0.27", "O 168 (In2GaZn) 2.88 0.23 -0.01", "In 2 (5 O) 3.03 -0.08 -0.34", "Zn 64 (4 O) 3.13 -0.29 -0.13", "Ga 51 (4 O) 3.31 0.04 -0.25", "Zn 71 (5 O, was 4 O) 3.56 -0.19 -0.32", "O 144 (In3) 3.58 -0.38 -0.30", "O 74 (Ga3) 3.60 -0.16 -0.12", "O 150 (InGa2) 3.67 0.02 -0.55", "Ga 43 (4 O) 3.73 -0.41 -0.39", "O 170 (In2Ga) 3.82 -0.47 -0.06"]}, "initial-state_shifts_in_r²SCAN_of_the_cell's_101_O_other_than_a_hydroxyl's": {"mean_change_from_the_perfect_film_of_the_9_within_4_Å_eV": -0.28, "greatest_eV": {"here": 0.92, "at_the_same_sites_in_the_perfect_film": 1.0}, "number_over_+0.8_eV": {"here": 1, "at_the_same_sites_in_the_perfect_film": 1}}, "rough_addition_to_the_shifts_beside_the_defect_if_it_were_alone,_with_no_background_or_free_carriers,_as_a_point_charge_in_the_film's_calculated_static_permittivity_eV": -0.2, "mean_seconds_for_one_hole_on_16_vCPUs,_with_the_last_two_starting_from_r²SCAN's_orbitals": {"the start in PBEsol": 315, "r²SCAN": 458, "LAK": 591, "HSE06": 3296}, "run_times": ["r²SCAN ground state, with core levels and field gradients, in VASP, 2 runs (174 to 175 atoms): 697 to 722 s each on 16 vCPUs (AMD EPYC, Intel Xeon).", "single points with a core hole in r²SCAN, then LAK, then HSE06, in VASP, 2 runs (175 atoms): 4,325 to 4,998 s each on 16 vCPUs (AMD EPYC, Intel Xeon).", "LAK ground state, with core levels and field gradients, in VASP (175 atoms): 869 s on 16 vCPUs (Intel Xeon).", "HSE06 ground state, with core levels and field gradients, in VASP (175 atoms): 4,100 s on 16 vCPUs (AMD EPYC)."]}